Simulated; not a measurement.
{"series": "The ions of HfCp₂₋ₙFₙ, in the gas", "what_changes": "the number of Cp ligands that F replaces, n", "about": "These values are gathered from the members' own records, and the series may have further members that aren't given here. A pair of members is compared in the methods that have both. The methods disagree on it if two put it in opposite orders, each by more than any stated margin, and it's otherwise too close to tell if one is within that margin. Signs are counted likewise. A percentage is null where the mean size is within the margin. Agreement between methods doesn't show that they're right.", "quantities": [{"quantity": "the vertical ionisation energy, in eV", "methods_and_checks": ["Single points in PySCF, in a triple-zeta basis with diffuse functions (quadruple zeta for CCSD(T)), on ωB97X-D3(BJ) structures, with a shared spin–orbit shift and, unless the value is vertical, zero-point energy. A member may never have been made. The check that follows covers only the members that are marked as within it. On 24 measured vertical ionisation energies of transition metals' compounds (d⁰ and d¹⁰ halides and oxides, metallocenes and two carbonyls), ωB97M-V is off by a mean of 0.22 eV (2.3%), which passes the limit of 5% that was set beforehand, as do its trends."], "members": [{"member": "HfCp2", "note": "The singlet of HfCp2 lies too close to its triplet to be sure of its spin.", "ωB97M-V": 5.37, "PBE0-D3(BJ)": 5.5, "r²SCAN-D4": 5.61, "B2GP-PLYP-D3(BJ)": 5.45}, {"member": "HfCpF", "note": "The lowest state of HfCpF⁺ at the neutral's structure differs from the neutral's by more than one electron's orbital, so a spectrum's first strong band may be another's. In ωB97M-V, HfCpF is a mixture of spins (⟨S²⟩ is 0.41, against 0.00 for a pure singlet), and no energy is corrected for that.", "ωB97M-V": 6.94, "PBE0-D3(BJ)": 6.93, "r²SCAN-D4": 6.86, "B2GP-PLYP-D3(BJ)": 6.93, "CCSD(T)": 6.78}, {"member": "HfF2", "ωB97M-V": 8.05, "PBE0-D3(BJ)": 7.84, "r²SCAN-D4": 7.84, "B2GP-PLYP-D3(BJ)": 7.94, "CCSD(T)": 8.1}], "agreement": {"margin": 0.05, "all methods": {"on_each_member's_sign": {"agree": 3, "disagree": 0}, "on_each_pair's_order": {"agree": 3, "disagree": 0}}, "PBE0-D3(BJ) against ωB97M-V": {"on_each_member's_sign": {"agree": 3, "disagree": 0}, "on_each_pair's_order": {"agree": 3, "disagree": 0}, "mean_difference": -0.03, "mean_absolute_difference_as_percent_of_the_mean_size": 1.7, "mean_absolute_difference_in_changes_between_members_as_percent_of_their_mean_size": 12.7}, "r²SCAN-D4 against ωB97M-V": {"on_each_member's_sign": {"agree": 3, "disagree": 0}, "on_each_pair's_order": {"agree": 3, "disagree": 0}, "mean_difference": -0.0167, "mean_absolute_difference_as_percent_of_the_mean_size": 2.6, "mean_absolute_difference_in_changes_between_members_as_percent_of_their_mean_size": 16.8}, "B2GP-PLYP-D3(BJ) against ωB97M-V": {"on_each_member's_sign": {"agree": 3, "disagree": 0}, "on_each_pair's_order": {"agree": 3, "disagree": 0}, "mean_difference": -0.0133, "mean_absolute_difference_as_percent_of_the_mean_size": 1.0, "mean_absolute_difference_in_changes_between_members_as_percent_of_their_mean_size": 7.1}, "CCSD(T) against ωB97M-V": {"on_each_member's_sign": {"agree": 2, "disagree": 0}, "on_each_pair's_order": {"agree": 1, "disagree": 0}, "mean_difference": -0.055, "mean_absolute_difference_as_percent_of_the_mean_size": 1.4, "mean_absolute_difference_in_changes_between_members_as_percent_of_their_mean_size": 18.9}}}, {"quantity": "the adiabatic ionisation energy, in eV", "methods_and_checks": ["Single points in PySCF, in a triple-zeta basis with diffuse functions (quadruple zeta for CCSD(T)), on ωB97X-D3(BJ) structures, with a shared spin–orbit shift and, unless the value is vertical, zero-point energy. A member may never have been made. Each ion has the lowest form that any start reached. Other isomers weren't searched for, and may lie lower. The check that follows covers only the members that are marked as within it. On 23 measured adiabatic ionisation energies of transition metals' compounds (small oxides, carbonyls, Cp compounds and three monofluorides), ωB97M-V is off by a mean of 0.22 eV (2.9%), which passes the limit of 5% that was set beforehand, as do its trends."], "members": [{"member": "HfCp2", "note": "The singlet of HfCp2 lies too close to its triplet to be sure of its spin.", "ωB97M-V": 5.23, "PBE0-D3(BJ)": 5.31, "r²SCAN-D4": 5.39, "B2GP-PLYP-D3(BJ)": 5.29}, {"member": "HfCpF", "note": "In ωB97M-V, HfCpF is a mixture of spins (⟨S²⟩ is 0.41, against 0.00 for a pure singlet), and no energy is corrected for that.", "ωB97M-V": 6.53, "PBE0-D3(BJ)": 6.4, "r²SCAN-D4": 6.41, "B2GP-PLYP-D3(BJ)": 6.44, "CCSD(T)": 6.53}, {"member": "HfF2", "ωB97M-V": 7.78, "PBE0-D3(BJ)": 7.52, "r²SCAN-D4": 7.48, "B2GP-PLYP-D3(BJ)": 7.68, "CCSD(T)": 7.86}], "agreement": {"margin": 0.05, "all methods": {"on_each_member's_sign": {"agree": 3, "disagree": 0}, "on_each_pair's_order": {"agree": 3, "disagree": 0}}, "PBE0-D3(BJ) against ωB97M-V": {"on_each_member's_sign": {"agree": 3, "disagree": 0}, "on_each_pair's_order": {"agree": 3, "disagree": 0}, "mean_difference": -0.103, "mean_absolute_difference_as_percent_of_the_mean_size": 2.4, "mean_absolute_difference_in_changes_between_members_as_percent_of_their_mean_size": 13.3}, "r²SCAN-D4 against ωB97M-V": {"on_each_member's_sign": {"agree": 3, "disagree": 0}, "on_each_pair's_order": {"agree": 3, "disagree": 0}, "mean_difference": -0.0867, "mean_absolute_difference_as_percent_of_the_mean_size": 3.0, "mean_absolute_difference_in_changes_between_members_as_percent_of_their_mean_size": 18.0}, "B2GP-PLYP-D3(BJ) against ωB97M-V": {"on_each_member's_sign": {"agree": 3, "disagree": 0}, "on_each_pair's_order": {"agree": 3, "disagree": 0}, "mean_difference": -0.0433, "mean_absolute_difference_as_percent_of_the_mean_size": 1.3, "mean_absolute_difference_in_changes_between_members_as_percent_of_their_mean_size": 6.3}, "CCSD(T) against ωB97M-V": {"on_each_member's_sign": {"agree": 2, "disagree": 0}, "on_each_pair's_order": {"agree": 1, "disagree": 0}, "mean_difference": 0.04, "mean_absolute_difference_as_percent_of_the_mean_size": 0.6, "mean_absolute_difference_in_changes_between_members_as_percent_of_their_mean_size": 6.4}}}, {"quantity": "the adiabatic electron affinity, in eV", "methods_and_checks": ["Single points in PySCF, in a triple-zeta basis with diffuse functions (quadruple zeta for CCSD(T)), on ωB97X-D3(BJ) structures, with a shared spin–orbit shift and, unless the value is vertical, zero-point energy. A member may never have been made. Each ion has the lowest form that any start reached. Other isomers weren't searched for, and may lie lower. The check that follows covers only the members that are marked as within it. On 36 measured adiabatic electron affinities of transition metals' compounds (mostly oxides and carbonyls, with only two halides), ωB97M-V is off by a mean of 0.20 eV (9.8%), which passes the limit of 12% that was set beforehand, as do its trends."], "members": [{"member": "HfCp2", "note": "HfCp2⁻ holds its electron so weakly that more diffuse functions might bind it markedly more. The singlet of HfCp2 lies too close to its triplet to be sure of its spin.", "ωB97M-V": 0.09, "PBE0-D3(BJ)": 0.3, "r²SCAN-D4": 0.37, "B2GP-PLYP-D3(BJ)": 0.19}, {"member": "HfCpF", "note": "In ωB97M-V, HfCpF is a mixture of spins (⟨S²⟩ is 0.41, against 0.00 for a pure singlet), and no energy is corrected for that.", "ωB97M-V": 0.53, "PBE0-D3(BJ)": 0.55, "r²SCAN-D4": 0.53, "B2GP-PLYP-D3(BJ)": 0.62, "CCSD(T)": 0.71}, {"member": "HfF2", "ωB97M-V": 0.79, "PBE0-D3(BJ)": 0.91, "r²SCAN-D4": 0.85, "B2GP-PLYP-D3(BJ)": 0.83, "CCSD(T)": 0.77}], "agreement": {"margin": 0.05, "all methods": {"on_each_member's_sign": {"agree": 3, "disagree": 0}, "on_each_pair's_order": {"agree": 3, "disagree": 0}}, "PBE0-D3(BJ) against ωB97M-V": {"on_each_member's_sign": {"agree": 3, "disagree": 0}, "on_each_pair's_order": {"agree": 3, "disagree": 0}, "mean_difference": 0.117, "mean_absolute_difference_as_percent_of_the_mean_size": 24.8, "mean_absolute_difference_in_changes_between_members_as_percent_of_their_mean_size": 27.1}, "r²SCAN-D4 against ωB97M-V": {"on_each_member's_sign": {"agree": 3, "disagree": 0}, "on_each_pair's_order": {"agree": 3, "disagree": 0}, "mean_difference": 0.113, "mean_absolute_difference_as_percent_of_the_mean_size": 24.1, "mean_absolute_difference_in_changes_between_members_as_percent_of_their_mean_size": 40.0}, "B2GP-PLYP-D3(BJ) against ωB97M-V": {"on_each_member's_sign": {"agree": 3, "disagree": 0}, "on_each_pair's_order": {"agree": 3, "disagree": 0}, "mean_difference": 0.0767, "mean_absolute_difference_as_percent_of_the_mean_size": 16.3, "mean_absolute_difference_in_changes_between_members_as_percent_of_their_mean_size": 8.6}, "CCSD(T) against ωB97M-V": {"on_each_member's_sign": {"agree": 2, "disagree": 0}, "on_each_pair's_order": {"agree": 1, "disagree": 0}, "mean_difference": 0.08, "mean_absolute_difference_as_percent_of_the_mean_size": 15.2, "mean_absolute_difference_in_changes_between_members_as_percent_of_their_mean_size": 76.9}}}, {"quantity": "the peak of the total cross section for ionisation by electrons, in Å²", "methods_and_checks": ["The binary-encounter-Bethe (BEB) model, on PySCF's Hartree–Fock orbitals with its threshold moved to DFT's ionisation energy, or on G₀W₀'s levels from ωB97X-D3(BJ). Both have core potentials beyond Ne. On 1 measured peak cross section of a transition metal's compound, BEB on Hartree–Fock's levels is off by 0.30 Å² (2.0%), but that is too few to judge."], "members": [{"member": "HfCp2", "note": "The singlet of HfCp2 lies too close to its triplet to be sure of its spin.", "BEB on Hartree–Fock's levels": 27.5, "BEB on G₀W₀'s levels": 31.4}, {"member": "HfCpF", "note": "In ωB97M-V, HfCpF is a mixture of spins (⟨S²⟩ is 0.41, against 0.00 for a pure singlet), and no energy is corrected for that.", "BEB on Hartree–Fock's levels": 16.1, "BEB on G₀W₀'s levels": 18.2}, {"member": "HfF2", "BEB on Hartree–Fock's levels": 6.18, "BEB on G₀W₀'s levels": 7.18}], "agreement": {"BEB on G₀W₀'s levels against BEB on Hartree–Fock's levels": {"on_each_member's_sign": {"agree": 3, "disagree": 0}, "on_each_pair's_order": {"agree": 3, "disagree": 0}, "mean_difference": 2.33, "mean_absolute_difference_as_percent_of_the_mean_size": 14.1, "mean_absolute_difference_in_changes_between_members_as_percent_of_their_mean_size": 13.6}}}, {"quantity": "the mean static electronic polarisability, in Å³", "methods_and_checks": ["ωB97M-V without its VV10 term, in PySCF, with all electrons in x2c-TZVPPall and diffuse functions. The polarisability is the electronic part alone, from the dipole in small static fields. The check that follows covers only the members that are marked as within it. On 16 measured polarisabilities (of hydrides, halides, three metallocenes and OsO4), ωB97M-V is off by a mean of 0.31 Å³ (3.6%), which passes the limit of 6% that was set beforehand, as do its trends."], "members": [{"member": "HfCp2", "note": "The singlet of HfCp2 lies too close to its triplet to be sure of its spin.", "ωB97M-V": 23.3}, {"member": "HfCpF", "note": "In ωB97M-V, HfCpF is a mixture of spins (⟨S²⟩ is 0.41, against 0.00 for a pure singlet), and no energy is corrected for that.", "ωB97M-V": 16.1}, {"member": "HfF2", "ωB97M-V": 9.96}]}]}